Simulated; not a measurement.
{"film": "amorphous Sc₂O₃", "guest": "Tl", "charge": "+1", "method": "Plane-wave PAW DFT in our DFT code, at Γ, in fixed periodic cells with one added atom of the guest. Many starts were proposed by a learned potential, and r²SCAN found every structure here, with a cutoff of 330 eV, coarse grids and a held total spin. Energies are single points at those structures, with a free spin and the program's search for lower electronic states, in r²SCAN, r²SCAN+rVV10 and PBEsol at 570 eV, and in HSE06 and DD-PBE0 at 510 eV. (The cutoffs are smooth, and the program's warnings quote their upper ends, 10% higher.) Another method may prefer another site, spin or path than r²SCAN's. DD-PBE0 is PBE0 with 1/ε∞ of exact exchange, here 0.23. A full shell with a wide gap was tested for a magnetic state only in r²SCAN. There is no spin–orbit coupling, and no thermal or zero-point term. A cell's highest filled and lowest empty Kohn–Sham levels are given where they lie at the guest, shifted for its images, which can put them outside the gap.", "cells": "The film is modelled by 6 periodic cells, with no surface, which were chosen from 11 for a low energy and a wide gap. First the learned potential PET-MAD-S 1.6 quenched them from the melt at a median rate of about 300 K/ps, with springs to keep hot anions from pairing. r²SCAN, in an earlier build of our DFT code, then aged each by keeping whichever of over 100 local disturbances lowered it, and r²SCAN+rVV10 relaxed it to zero stress. This record uses 2 of them.", "check_against_measurements": "This film and charge haven't been checked. In the method's main check, which it missed, singly charged ions' barriers in SiO₂ and As₂Se₃ were about a quarter too low. Six looser comparisons were from 56% too low to 31% too high, and four disputed or doubtful measurements were missed by factors of 2 to 9.", "known_errors": "Cells' barriers scatter by a median 21% of their mean. A missed chain leaves a barrier too high, and a missed site too low. Searched twice as hard from another seed, 11 barriers under 2.8 eV moved by a mean of 7% (37% at worst). Higher ones are usually too high: 11 moved by a mean of 12% (39% at worst), mostly downwards. The RPA, at r²SCAN's structures, differed from 113 full shells' barriers by a mean of 4%, and VASP's r²SCAN from 14 barriers by 1%. In cells four times as large, 9 barriers at charge +1 moved by a mean of 1.4%, and 3 other saddles weren't found again. Real films have rarer and deeper traps, and other defects, than a few small cells do.", "film_alone": {"atoms_in_a_cell": {"O": 63, "Sc": 42}, "density_g_per_cm3": 3.88, "r²SCAN_permittivity_at_Γ_as_a_median_of_three_cells": {"static": 20.17, "optical": 4.29}, "gap_at_Γ_eV": {"r²SCAN": 4.35, "r²SCAN+rVV10": 4.34, "PBEsol": 3.83, "HSE06": 5.58, "DD-PBE0": 6.14}}, "definitions": "A cell's barrier is the highest top on the lowest chain of hops found that takes the guest from its lowest site to a site at least 10 Å away, and counts from the lowest site. The search, in r²SCAN, pulled the guest from the low sites in many directions, ran elastic bands between some of them, converged the saddles that mattered, and relaxed to both sides of each. The other methods were run only at the first site and r²SCAN's one or two highest tops, so they can miss their own highest. It's that atom's own barrier, with no field and no other defect. The charge is the whole cell's, and the barrier has no correction for its images. The film's strain energy is that of its atoms as they stand, with the guest taken away, over the untouched film. Its lasting change compares the last site with the first, each emptied and relaxed. Two of the film's atoms count as bonded up to 0.33 Å over their covalent radii's sum, unless both are Si, Ge, B or P and they share two or more N, O or C neighbours. A bond is listed as broken or made only if their distance also changes by over 0.5 Å, and a metal's contacts with metals, Si or Ge aren't listed.", "this_charge's_mean_energy_over_the_stablest_at_mid-gap_eV": {"r²SCAN": 0.0, "HSE06": 0.0}, "methods_spread_percent_of_r²SCAN's": 10, "methods_agree_on_the_cells'_order": true, "rates": {"about": "log₁₀ of the rate a second of such a move, from each method's mean barrier, with an assumed prefactor of 10¹³ a second, no field, and the film and the charge unchanged. An error of 0.2 eV is 1.5 powers of ten at 400 °C.", "100 °C": {"r²SCAN": -32.1, "r²SCAN+rVV10": -32.2, "PBEsol": -28.9, "HSE06": -33.3, "DD-PBE0": -33.2, "r²SCAN's_slowest_and_fastest_cells": [-52.4, -11.9]}, "400 °C": {"r²SCAN": -12.0, "r²SCAN+rVV10": -12.1, "PBEsol": -10.2, "HSE06": -12.7, "DD-PBE0": -12.6, "r²SCAN's_slowest_and_fastest_cells": [-23.2, -0.8]}}, "doubts": ["Some of these results are doubtful; see the notes after them."], "notes_on_the_results": {"doubts": ["In cell 2 the guest leaves the film damaged, so a lower way probably exists, which may be a collective one."]}, "run_times": ["further relaxations at one charge, in r²SCAN at the searches' cutoff, in our DFT code, 2 runs (106 atoms): 59 to 60 s each on one H100.", "a stretch of the search for hops, in r²SCAN at the searches' cutoff, in our DFT code, 8 runs (106 atoms): 316 to 1,627 s each on one H100.", "searches for saddles and their ends with a learned potential, and not DFT, 6 runs (106 atoms): 565 to 712 s each on one shared H100.", "saddles from proposed paths, in r²SCAN at the searches' cutoff, in our DFT code, 3 runs (106 atoms): 72 to 127 s each on one H100.", "bands that could complete a lower chain, in r²SCAN at the searches' cutoff, in our DFT code (106 atoms): 34 s on one H100.", "single points in r²SCAN, with the search for lower states, in our DFT code, 9 runs (105 to 106 atoms): 166 to 745 s each on 8 vCPUs (AMD EPYC 9755).", "single points in r²SCAN, then r²SCAN+rVV10, then PBEsol, with the search for lower states, in our DFT code, 5 runs (106 atoms): 124 to 173 s each on 8 vCPUs (AMD EPYC 9755).", "single points in HSE06, then DD-PBE0, with the search for lower states, in our DFT code, 5 runs (106 atoms): 16 to 26 s each on one H100.", "relaxations of the film with the guest taken out, in r²SCAN at the searches' cutoff, in our DFT code, 3 runs (105 atoms): 93 to 479 s each on 4 vCPUs (AMD EPYC 9755)."]}